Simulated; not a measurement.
{"formula": "Cr2Se2ICl", "space_group": "Pmm2", "property": "refractive index and optical absorption", "method": {"name": "r²SCAN+rVV10 by independent particles, moved to HSE06's gap, without excitons, local fields, phonons or spin–orbit coupling", "program": "dft", "known_error": "We have no test on magnets, and in our tests on 54 other crystals with direct gaps over 1.2 eV, it missed the refractive index measured below the gap by 3% on average."}, "notes": ["In a magnet one shift for all transitions is crude, and those within an ion's own shell, which colour many such crystals, are missing. Local fields would lower the index and the absorption most for light polarised perpendicular to its layers. In our tests on four layered semiconductors, that index less the one within the layers was 0.2 to 0.6 too high, so a large birefringence may be half the real one, and a small one many times too small or of the wrong sign. If p, d or f levels of I form a band edge, spin–orbit coupling mixes them, which can brighten a weak or forbidden transition, though not one that parity forbids, and can shrink the spread between polarisations.", "Spin–orbit coupling, which is left out, narrows the band gap by an estimated 0.13 eV, and may move the onsets by as much.", "HSE06 can hold up moments and open a false gap in a compound that is really a metal, as many with one d electron or a mixed valence are.", "The onsets share the error of HSE06's gap. In our tests on 44 magnetic insulators of 3d metals, HSE06 missed the measured gap, mostly an edge of absorption, by 0.7 eV on average, and was usually too wide.", "Coordinates of k are in the reciprocal axes of the conventional cell.", "The remaining notes are on the crystal's structure and ground state.", "Without a U, the gap in r²SCAN+rVV10 of a compound with moments on an open d shell can be several times too narrow.", "With spin–orbit coupling a gap in r²SCAN+rVV10 is usually too narrow, so it needn't be nearer the real one than the gap without.", "r²SCAN+rVV10 can choose the wrong magnetic order, or give one to a crystal that really has none."], "caution": "Some of these results are doubtful; see the notes after them.", "structure": {"cell": {"a": 3.648, "b": 5.02, "c": 7.973}, "sites": [["Cr", "1a", 0, 0, 0], ["Cr", "1d", 0.5, 0.5, 0.2675], ["Se", "1b", 0, 0.5, 0.0507], ["Se", "1c", 0.5, 0, 0.2179], ["I", "1b", 0, 0.5, 0.5151], ["Cl", "1c", 0.5, 0, 0.8035]], "relaxed_in": "r²SCAN+rVV10", "starting_structure": "a calculated one, made by putting other elements into a structure from the Materials Project or the Crystallography Open Database and relaxing it with the learned potential PET-OMat"}, "values": {"refractive_index_at_long_wavelengths": 3.04, "electronic_permittivity": 9.47, "refractive_index_at_589_nm": 2.84, "refractive_index_at_589_nm_by_polarisation": {"along a": 3.27, "along b": 2.24, "along c": 3.0}, "birefringence_at_long_wavelengths": 1.079, "birefringence_at_589_nm": 1.038, "abbe_number": null, "onset_of_direct_absorption_at_1_per_μm_eV": 1.0, "onset_above_band_gap_eV": 0.07, "onset_of_direct_absorption_at_10_per_μm_eV": 1.25, "direct_absorption_at_589_nm_per_μm": 9.6, "efficiency_of_an_ideal_solar_cell_0.5_μm_thick_by_direct_absorption_percent": 28.1}, "ground_state": {"method": "r²SCAN+rVV10", "program": "dft", "energy_above_hull_meV_per_atom": 23, "magnetic_order": "ferromagnetic", "kind_of_order_is_decided_in_this_method": false}, "notes_on_the_results": {"notes": ["Every transition is moved up by 0.47 eV, which makes the least direct gap 0.99 eV, as in HSE06. The band gap in HSE06 is 0.93 eV, and without a phonon or the flip of a spin nothing is absorbed between the two.", "The transition across r²SCAN+rVV10's least direct gap, at a point near k = (0, 0, 0.29), is weak: its Kane energy 2|p|²/m is 0.43 eV, as a mean over polarisations (0.00 along a, 1.3 along b and 0.00 along c). The first transition at that point whose mean Kane energy is 1 eV or more lies 0.24 eV higher.", "Some polarisation reaches 1 per μm at 0.99 eV, and at 1.58 eV all of them do, a spread of 0.59 eV. By axis, it is first reached at 1.17 eV along a, 0.99 eV along b and 1.58 eV along c.", "Up to 8 eV, the mean ε₂, smoothed by 0.1 eV, has peaks of 7.0 at 1.3 eV and 8.0 at 4.2 eV.", "Light of 589 nm lies above the direct gap, so the index there is the real part of a complex one, which we haven't tested and which can change fast with the wavelength. The mean index rises by 0.3353 from 656 to 486 nm, for an Abbe number of 5.5, which doesn't count, since the crystal absorbs at or near those wavelengths.", "The mean indices, the absorption, its onsets and the efficiency are from n and k averaged over the three principal polarisations, whose permittivities are the eigenvalues of the complex tensor. The electronic permittivity is the mean of those eigenvalues in the static limit, and so needn't be the mean index squared. At 589 nm the three polarisations have indices of 2.24, 3.00 and 3.27, and coefficients 4πk/λ of 24, 1.8 and 2.8 per μm. Where the polarisations differ much, a real film or powder can be far from their mean, depending on its grains' size and orientation.", "Sunlight (AM1.5G) offers 51.9 mA/cm² above the band gap of 0.93 eV, of which a film 500 nm thick on a mirror, with no reflection at its front, absorbs 47.9 by direct transitions. With only the radiative loss of a perfect absorber with that gap, a film's efficiency would be 28.1%.", "The remaining notes are on the crystal's structure and ground state.", "The magnetic order is undecided, since the lowest states are too close to rank with confidence."]}, "run_times": {"this_property": ["HSE06 single point with band energies, 2 runs (6 atoms, 64 k-points, bands at 2 k-points, spin-polarised): 34 to 83 s each on 16 vCPUs.", "PBEsol+U single point, 6 runs (6 atoms, 16 k-points, spin-polarised): 8 to 13 s each on 4 vCPUs (Intel Xeon), summing to 61 s.", "PBEsol+U search for the lowest filling of the orbitals (6 atoms, 16 k-points, spin-polarised, light settings): 11 s on 4 vCPUs (Intel Xeon).", "r²SCAN+rVV10 single point with independent-particle optics (6 atoms, 280 k-points, 140-point k-mesh for the optics, 83 bands, k·p interpolation between the k-points, spin-polarised): 1.8 min on 4 vCPUs (Intel Xeon).", "r²SCAN+rVV10 single point with independent-particle optics (6 atoms, 280 k-points, 1 k-point for the optics, 20 empty bands, spin-polarised): 1.7 min on 4 vCPUs (Intel Xeon).", "Together these used 50 vCPU-minutes."]}}